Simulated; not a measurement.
{"formula": "ScAuSn", "space_group": "F-43m", "property": "relaxed structure and formation energy", "method": {"name": "r²SCAN", "program": "our DFT code", "known_error": "On alloys and other crystals with few anions or none in our tests, it missed measured formation enthalpies by 0.05 eV per atom and volumes by 1.5% on average."}, "notes": ["A learned potential took the relaxation's first steps, and DFT finished it. No distortion of lower symmetry was looked for, except any that an order of spins or orbitals brings, so the crystal may be unstable against one.", "The values with spin–orbit coupling rest on a further run, with no atom moved. All the others leave it out. In our tests on six compounds, our DFT code and VASP differed by 0.01 eV per atom on average in the coupling's effect on the formation energy.", "The hull is built from a list of measured and predicted phases of these elements, in the same method. Most of those were relaxed by a learned potential and then loosely by DFT, which in a few left the potential's cell as it was.", "In our tests the cohesive energies of 22 transition metals missed by 0.4 eV per atom on average, and a compound carries its elements' errors in proportion.", "The formation energy is relative to hcp Sc (ferromagnetic in r²SCAN, unlike the real metal; the moments lower it by about 40 meV per atom), fcc Au and grey Sn.", "In an intermetallic compound, boride, carbide or silicide of a transition metal, the gap in r²SCAN can be too wide as well as too narrow.", "With spin–orbit coupling a gap in r²SCAN is usually too narrow, so it needn't be nearer the real one than the gap without."], "caution": "Some of these results are doubtful; see the notes after them.", "values": {"formation_energy_eV_per_atom": -0.852, "energy_above_hull_meV_per_atom": 0, "cohesive_energy_eV_per_atom": 4.42, "band_gap_eV": 0.23, "gap_is_direct": false, "least_direct_gap_eV": 1.44, "density_g_per_cm3": 8.87, "volume_Å3_per_atom": 22.51, "magnetic_order": "none", "formation_energy_with_spin_orbit_eV_per_atom": -0.883, "band_gap_with_spin_orbit_eV": 0.09, "least_direct_gap_with_spin_orbit_eV": 1.33, "dimensions_of_bonding": 3, "is_polar": false, "nearest_neighbours_Å": {"Au–Sn": 2.8, "Sc–Au": 2.8}, "neighbours": {"Sc": "4 Au at 2.80 Å and 6 Sn at 3.23 Å", "Au": "4 Sc at 2.80 Å and 4 Sn at 2.80 Å", "Sn": "4 Au at 2.80 Å and 6 Sc at 3.23 Å"}, "lowest_mixture_of_other_formulas": [{"formula": "Sc2Au2Sn", "space_group": "P4_2/mnm", "share_of_atoms": 0.833, "formation_energy_eV_per_atom": -0.822, "structure_is_from": "the Materials Project"}, {"formula": "Sn", "share_of_atoms": 0.167}], "energy_above_that_mixture_meV_per_atom": -167}, "measured": ["Measured at an unlisted temperature: a = 6.419 Å (Sebastian et al., Solid State Sciences, 2006; COD 1510293). The relaxed volume is 2.1% larger.", "Measured: volume 22.04 Å³/atom (diffraction)."], "structure": {"cell": {"a": 6.464}, "sites": [["Sc", "4a", 0, 0, 0], ["Au", "4c", 0.25, 0.25, 0.25], ["Sn", "4b", 0.5, 0.5, 0.5]], "relaxed_in": "r²SCAN", "before_relaxation": {"source": "a measured one from the Crystallography Open Database", "space_group": "F-43m", "cell": {"a": 6.419}, "sites": [["Sc", "4a", 0, 0, 0], ["Au", "4c", 0.25, 0.25, 0.25], ["Sn", "4b", 0.5, 0.5, 0.5]]}}, "notes_on_the_results": {"notes": ["With a gap as narrow as this crystal's, r²SCAN can put the wrong valley lowest, as it does in Ge.", "Learned potentials relaxed some other structures of this formula and put them higher, and DFT didn't calculate them. The nearest are in space groups P6_3mc and P-6m2, and are estimated to lie about 100 and 175 meV per atom higher.", "The relaxed crystal is itself among the listed phases, one from the Materials Project, and the Materials Project or the COD lists a sample in its space group.", "No moments survive from a start with parallel spins.", "The band gap is indirect, from Γ to X. The least direct gap lies at a point near k = (0.22, 0.1, 0). Here k is in the reciprocal axes of the conventional cell."]}, "run_times": {"relaxation_and_ground_state": ["Our DFT code, r²SCAN single point, 5 runs (3 atoms): from 1 s (6×6×6 k-mesh, spin-polarised, light settings) to 8 s (5×5×5 k-mesh, spin-polarised) on 4 vCPUs, summing to 16 s.", "Our DFT code, r²SCAN relaxation (3 atoms, 7×7×7 k-mesh, 4 steps): 9 s on 4 vCPUs (Intel Xeon).", "Our DFT code, r²SCAN single point with band energies, 3 runs (3 atoms, 7×7×7 k-mesh): from 2 s (bands at 15 k-points) to 5 s (bands at 72 k-points) on 4 vCPUs, summing to 11 s.", "Our DFT code, r²SCAN+SOC single point with band energies, 2 runs (3 atoms, 6×6×6 k-mesh): 12 s (bands at 10 k-points) and 19 s (with a search for the band edges) on 4 vCPUs (Intel Xeon).", "Together these used 4.5 vCPU-minutes."]}}